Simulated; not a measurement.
{"formula": "YRuPd2B", "space_group": "P4/mmm", "property": "Mössbauer parameters", "of": {"nucleus": "99Ru"}, "method": {"name": "r²SCAN", "program": "dft", "known_error": "In our tests its isomer shifts missed 11 measured ones by 0.06 mm/s on average, of a range of 1.9."}, "notes": ["The parameters are for atoms at rest. Velocities are for the γ ray of 89.4 keV. The coupling is eQVzz, for the excited level's tabulated quadrupole moment Q of +231 mb (Stone, IAEA, INDC(NDS)-0833, 2021).", "The isomer shift is against Ru metal, from the density at the nucleus by a straight line that is fitted to the measured shifts of 11 sites. Four of those are complex ions, which we calculated in salts of our own choice. We haven't compared this nucleus's calculated couplings with measured ones."], "values": {"sites": {"Ru": {"isomer_shift_mm_per_s": -0.44, "quadrupole_coupling_mm_per_s": -0.37, "Vzz_1e21_V_per_m2": -4.79, "asymmetry": 0, "Vzz_axis": "along c (towards a neighbouring B)"}}}, "structure": {"cell": {"a": 4.252, "c": 4.178}, "sites": [["Y", "1a", 0, 0, 0], ["Ru", "1c", 0.5, 0.5, 0], ["Pd", "2e", 0, 0.5, 0.5], ["B", "1d", 0.5, 0.5, 0.5]], "relaxed_in": "r²SCAN", "starting_structure": "a calculated one from the Alexandria database"}, "ground_state": {"method": "r²SCAN", "program": "dft", "energy_above_hull_meV_per_atom": 95, "magnetic_order": "none"}, "notes_on_the_results": {"notes": ["By Löwdin's projections, Ru's d orbitals hold 7.50 electrons, and dxy + dx²−y² − (dxz + dyz)/2 − dz² is +0.42, with z along the axis of Vzz. These counts move charge from anions to cations, so they compare only between sites with like neighbours, and to about 0.03 electron. A positive imbalance makes Vzz more positive, but uneven p orbitals, which aren't counted, often outweigh it."]}, "run_times": {"this_property": ["r²SCAN single point with electric field gradients, 2 runs (5 atoms): 12 s (2,420 k-points) and 20 s (5,096 k-points) on 4 vCPUs (Intel Xeon).", "r²SCAN single point (5 atoms, 1,134 k-points): 16 s on 4 vCPUs (Intel Xeon).", "Together these used 3.2 vCPU-minutes."]}}